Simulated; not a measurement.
{"formula": "MgZn3Se4", "space_group": "P-43m", "property": "a dopant's or impurity's charge states, levels and formation energy", "of": {"defect": "As on Zn's site"}, "series": ["Guests on Zn's site in MgZn3Se4 (P-43m)", "As on Zn's site in different crystals"], "results": {"r²SCAN": {"method": {"name": "r²SCAN supercell at one k-point, searched from several starting structures in PBEsol, corrected for its size, and set against HSE06's band edges, with the energies of the states that are stable or nearly so from a larger supercell of 96 atoms", "program": "VASP 6.6.1 for the supercells and the alignment of the band edges, and our DFT code for the host's permittivities, gap in HSE06 and competing phases, with our own scripts for the search, the relaxations and the size correction", "known_error": "As it's run here, against 16 measured levels of s and p elements on a site (12 in Si or Ge), this method was 0.09 eV off on average, or 7% of the gap (34% at worst), where guessing mid-gap is 31% off. That passed our mark. It gave no value for 2 more. The tests of the method as it's run here weren't blind: the calculation, and our rules for which values count, were refined after results on those cases had been seen, though nothing was fitted to them. Formation energies were checked only for 8 interstitial 3d metals in Si, and were 0.43 eV (16%) from measured ones on average, and mostly too low.", "formation_energies": "They are VASP's, all raised by 0.02 eV, which is our DFT code's difference from it on single points at a charge of +1, each with its own elements. That is because VASP's PAW files here are lighter."}, "values": {"host_band_gap_in_HSE06_eV": 2.64, "stable_charges": [2, 1, 0, -1], "transition_levels": [{"charges": "+2/+1", "above_valence_band_eV": 0.18, "below_conduction_band_eV": 2.46}, {"charges": "+1/0", "above_valence_band_eV": 1.75, "below_conduction_band_eV": 0.89}, {"charges": "0/-1", "above_valence_band_eV": 2.28, "below_conduction_band_eV": 0.36}], "formation_energy_with_fermi_level_at_valence_band_top_eV": {"+3": 0.18, "+2": -0.09, "+1": 0.09, "0": 1.84, "-1": 4.12, "-2": 7.0, "-3": 10.26}, "formation_energy_with_fermi_level_in_mid_gap_eV": 1.4, "growth_for_these_energies": {"favours_the_defect": "most", "chemical_potentials_from_elements_at_0_K_eV": {"As": -0.01, "Zn": -1.48}, "in_equilibrium_with": ["the phases into which the crystal would decompose, in its place", "solid As₄Se₄ from the Materials Project", "solid ZnSe from the Materials Project"]}, "unpaired_electrons": {"+2": 1, "+1": 0, "0": 1, "-1": 0}, "capture_of_a_carrier": {"charge_before": 0, "captures": "hole", "zero_phonon_line_eV": 1.75, "relaxation_energy_eV": 0.88, "mean_phonon_energy_meV": 15, "huang_rhys_factor": 57.9, "classical_barrier_to_nonradiative_capture_eV": 0.21, "emission_peak_if_radiative_eV": 0.87, "emission_width_at_300_K_eV": 0.51}}, "bader_charges": {"method": "Bader's partition of r²SCAN's density in our DFT code, on VASP's structures and spins, in units of e. They are usually much smaller than formal charges.", "by_the_cell's_charge": {"+2": {"guest": 0.66, "atom_that_it_replaces": 0.84, "nearest_neighbours": [{"element": "Se", "count": 4, "mean_charge": -0.74, "in_the_perfect_crystal": -1.04}]}, "+1": {"guest": 0.66, "atom_that_it_replaces": 0.84, "nearest_neighbours": [{"element": "Se", "count": 4, "mean_charge": -0.87, "in_the_perfect_crystal": -1.04}]}, "0": {"guest": 0.42, "atom_that_it_replaces": 0.84, "nearest_neighbours": [{"element": "Se", "count": 4, "mean_charge": -0.95, "in_the_perfect_crystal": -1.04}]}, "−1": {"guest": 0.17, "atom_that_it_replaces": 0.84, "nearest_neighbours": [{"element": "Zn", "count": 1, "mean_charge": 0.72, "in_the_perfect_crystal": 0.84}, {"element": "Se", "count": 3, "mean_charge": -0.96, "in_the_perfect_crystal": -1.04}]}}}, "second_code": {"method": "Our DFT code repeated the stable states in r²SCAN as single points on VASP's structures and spins, with its own PAW files and its own energies of the elements. It then searched each for a lower electronic state, with the spin free and the atoms held. The structures, the band edges, any change in a larger supercell and any hydrogen-like estimate are taken from the first calculation, so those aren't checked.", "levels_above_valence_band": {"(+2/+1)": {"VASP_eV": 0.18, "dft_eV": 0.19, "difference_as_percent_of_the_gap": 0.7}, "(+1/0)": {"VASP_eV": 1.75, "dft_eV": 1.76, "difference_as_percent_of_the_gap": 0.2}, "(0/−1)": {"VASP_eV": 2.28, "dft_eV": 2.28, "difference_as_percent_of_the_gap": 0.0}}, "formation_energy_from_the_elements_in_mid_gap": {"VASP_eV": 2.86, "dft_eV": 2.87, "difference_as_percent": 0.6}, "search_by_charge": {"+2": "It found no state more than 0.05 eV lower.", "+1": "It found no state more than 0.05 eV lower.", "0": "It found no state more than 0.05 eV lower.", "−1": "It found no state more than 0.05 eV lower."}}, "g0w0": {"method": "Our DFT code ran G₀W₀ from r²SCAN, without spin–orbit coupling, on the host's own cell, with a k-mesh of 3×3×3, and on the defect's closed shells, with the supercell's 48 sites and one k-point. A closed shell's quasiparticle gives the level with the atoms held, and our own code corrects that for the cell's size, taking its charge as a point. VASP's energy of the relaxation that follows is added where an electron leaves, and subtracted where one arrives. A level that takes several electrons at once is the mean of its steps. These levels weren't converged in the cell's size or checked against measurements, and a d or f level can depend strongly on the functional from which G₀W₀ starts.", "host's_gap_eV": 3.07, "levels": {"(+2/+1)": {"r²SCAN's_level_as_percent_of_HSE06's_gap": 7, "G₀W₀'s_level_above_its_valence_band_eV": 0.38, "as_percent_of_its_gap": 13, "steps": [{"from_charge": 1, "to_charge": 2, "G₀W₀'s_level_with_the_atoms_held_eV": 0.1, "r²SCAN's_relaxation_energy_eV": 0.29}]}, "(+1/0)": {"r²SCAN's_level_as_percent_of_HSE06's_gap": 66, "G₀W₀'s_level_above_its_valence_band_eV": 2.09, "as_percent_of_its_gap": 68, "steps": [{"from_charge": 1, "to_charge": 0, "G₀W₀'s_level_with_the_atoms_held_eV": 2.96, "r²SCAN's_relaxation_energy_eV": 0.85, "change_in_a_larger_supercell_eV": -0.01}]}, "(0/−1)": {"r²SCAN's_level_as_percent_of_HSE06's_gap": 86, "G₀W₀'s_level_above_its_valence_band_eV": 2.49, "as_percent_of_its_gap": 81, "steps": [{"from_charge": -1, "to_charge": 0, "G₀W₀'s_level_with_the_atoms_held_eV": 1.42, "r²SCAN's_relaxation_energy_eV": 0.96, "change_in_a_larger_supercell_eV": 0.12}]}}}}, "HSE06": {"method": {"name": "HSE06 supercell at one k-point, with the atoms relaxed from where r²SCAN left them after a search in PBEsol, and corrected for its size, with r²SCAN's changes of energy in a larger supercell of 96 atoms", "program": "Our DFT code, after the semilocal runs in VASP 6.6.1, with our own scripts for the search, the relaxations and the size correction", "known_error": "As it's run here, against 18 measured levels of s and p elements on a site (13 in Si or Ge), this method was 0.08 eV off on average, or 9% of the gap (36% at worst), and mostly too high, where guessing mid-gap is 32% off. That passed our mark. The tests of the method as it's run here weren't blind: the calculation, and our rules for which values count, were refined after results on those cases had been seen, though nothing was fitted to them."}, "values": {"host_band_gap_eV": 2.64, "stable_charges": [2, 1, 0, -1], "transition_levels": [{"charges": "+2/+1", "above_valence_band_eV": 0.25, "below_conduction_band_eV": 2.39}, {"charges": "+1/0", "above_valence_band_eV": 1.78, "below_conduction_band_eV": 0.86}, {"charges": "0/-1", "above_valence_band_eV": 2.3, "below_conduction_band_eV": 0.33}], "capture_of_a_carrier": {"charge_before": 0, "captures": "hole", "zero_phonon_line_eV": 1.78, "relaxation_energy_eV": 0.99, "mean_phonon_energy_meV": 16, "huang_rhys_factor": 62.2, "classical_barrier_to_nonradiative_capture_eV": 0.16, "emission_peak_if_radiative_eV": 0.8, "emission_width_at_300_K_eV": 0.54}}}, "DD-RSH-CAM": {"method": {"name": "DD-RSH-CAM supercell at one k-point, with the atoms relaxed from where r²SCAN left them after a search in PBEsol, and corrected for its size, with r²SCAN's changes of energy in a larger supercell of 96 atoms", "program": "Our DFT code, after the semilocal runs in VASP 6.6.1, with our own scripts for the search, the relaxations and the size correction", "known_error": "As it's run here, against 16 measured levels of s and p elements on a site (13 in Si or Ge), this method was 0.10 eV off on average, or 10% of the gap (42% at worst), and mostly too high, where guessing mid-gap is 31% off. That passed our mark. It gave no value for 2 more. The tests of the method as it's run here weren't blind: the calculation, and our rules for which values count, were refined after results on those cases had been seen, though nothing was fitted to them."}, "values": {"host_band_gap_eV": 3.37, "stable_charges": [3, 2, 1, 0, -1, -2], "transition_levels": [{"charges": "+3/+2", "above_valence_band_eV": 0.27, "below_conduction_band_eV": 3.1}, {"charges": "+2/+1", "above_valence_band_eV": 0.65, "below_conduction_band_eV": 2.72}, {"charges": "+1/0", "above_valence_band_eV": 2.14, "below_conduction_band_eV": 1.23}, {"charges": "0/-1", "above_valence_band_eV": 2.75, "below_conduction_band_eV": 0.63}, {"charges": "-1/-2", "above_valence_band_eV": 3.34, "below_conduction_band_eV": 0.03}], "capture_of_a_carrier": {"charge_before": 0, "captures": "hole", "zero_phonon_line_eV": 2.14, "relaxation_energy_eV": 1.02, "mean_phonon_energy_meV": 16, "huang_rhys_factor": 62.7, "classical_barrier_to_nonradiative_capture_eV": 0.31, "emission_peak_if_radiative_eV": 1.13, "emission_width_at_300_K_eV": 0.55}}}}, "agreement": "The functionals r²SCAN, HSE06 and DD-RSH-CAM agree that this defect can turn positive (a donor level) or negative (an acceptor level), but not on its charges: in r²SCAN and HSE06 it is stable at a charge of +2, +1, 0 and −1; in DD-RSH-CAM at +3, +2, +1, 0, −1 and −2. A level counts here however deep it is, and needn't dope the crystal. Of the levels that can be compared, (+2/+1) differs most: r²SCAN, HSE06 and DD-RSH-CAM put it 7%, 9% and 19% of the way up their gaps, and differ by 12% of the gap. These results aren't independent: the hybrids start from r²SCAN's structures and spins, or from each other's, and try no other charge, and r²SCAN takes HSE06's band edges.", "formation_energy_from_the_elements_in_mid_gap": {"about": "The guest comes from its element at 0 K, and any atom that it replaces returns to its own, so no compound limits their chemical potentials. The Fermi level is in the middle of HSE06's gap, and each method has its own lowest charge there. The elements have r²SCAN's structures and magnetic orders in each method, but for weak moments and moves worth under 0.05 eV, and any change that r²SCAN found in a larger supercell is added in each. Unless it's noted otherwise, the r²SCAN and rev-vdW-DF2 values are VASP's, shifted by our DFT code's difference from it on single points in r²SCAN. The HSE06 value comes from the same code and supercells as its levels, with no dispersion forces. The rev-vdW-DF2 value comes from single points in VASP on r²SCAN's structures and spins, at each charge within 0.5 eV of the lowest in r²SCAN. HSE06's and rev-vdW-DF2's formation energies haven't been checked against measurements.", "r²SCAN": {"program": "VASP, shifted towards our DFT code", "charge": 1, "energy_eV": 2.87}, "HSE06": {"program": "our DFT code", "charge": 1, "energy_eV": 3.03, "by_charge_with_fermi_level_at_valence_band_top_eV": {"+2": 1.46, "+1": 1.71, "0": 3.49, "−1": 5.8}}, "rev-vdW-DF2": {"program": "VASP, shifted towards our DFT code", "charge": 1, "energy_eV": 2.34}, "agreement": {"on_the_sign": "they agree", "spread_eV": 0.69, "spread_as_percent_of_the_mean_size": 25}}, "explaining_quantities": {"about": "These are for the first supercell, and the charges that came out stable, except those whose energy is only an estimate. Each functional relaxes from the last one's structure, and stops once it's predicted to gain under 8 meV more (16 in r²SCAN, after its first step), so distances may be a few hundredths of an Å off its own minimum, or still the last one's. One k-point can split bonds that should be equal, by as much as 6% for a soft centre in a narrow gap, and so a splitting of that size doesn't show a real distortion. A guest's move off its site may be false too. Orbitals are Kohn–Sham ones at the supercell's one k-point, which misses the band edges, and count from that functional's own valence-band top with no correction for the cell's charge, so they aren't transition levels. The nearest atoms needn't all be bonded.", "host_band_edges_on_r²SCAN's_structure_with_the_mean_potentials_aligned": {"r²SCAN": {"valence_band_top_eV": 0.0, "conduction_band_bottom_eV": 2.12}, "HSE06": {"valence_band_top_eV": -0.35, "conduction_band_bottom_eV": 2.29}}, "host_static_permittivity_in_r²SCAN_principal_values": [8.8, 8.8, 8.8], "r²SCAN": {"moments_and_shares": "within VASP's atomic spheres", "nearest_atoms_of_the_replaced_atom_Å": {"Se": [2.46, 2.46, 2.47, 2.47]}, "by_charge": {"+2": {"no_atom_moved_in_this_functional": true, "nearest_atoms_Å": {"Se": [2.52, 2.52, 2.53, 2.53]}, "guest_off_its_site_Å": 0.0, "largest_move_of_a_host_atom_Å": 0.13, "the_cell's_moment_μB": 1, "moment_on_the_guest_μB": 0.07, "highest_filled_orbital": {"eV": -0.08, "percent_on_the_guest": 15}, "lowest_empty_orbital": {"eV": 0.37, "percent_on_the_guest": 16}}, "+1": {"no_atom_moved_in_this_functional": true, "nearest_atoms_Å": {"Se": [2.61, 2.61, 2.61, 2.62]}, "guest_off_its_site_Å": 0.01, "largest_move_of_a_host_atom_Å": 0.15, "the_cell's_moment_μB": 0, "highest_filled_orbital": {"eV": 0.22, "percent_on_the_guest": 14}, "lowest_empty_orbital": {"eV": 2.23, "percent_on_the_guest": 43}}, "0": {"no_atom_moved_in_this_functional": true, "nearest_atoms_Å": {"Se": [2.57, 2.61, 2.64, 3.04]}, "guest_off_its_site_Å": 0.64, "largest_move_of_a_host_atom_Å": 0.31, "the_cell's_moment_μB": 1, "moment_on_the_guest_μB": 0.34, "highest_filled_orbital": {"eV": 1.0, "percent_on_the_guest": 46}, "lowest_empty_orbital": {"eV": 2.1, "percent_on_the_guest": 54}}, "-1": {"nearest_atoms_Å": {"Zn": [2.5], "Se": [2.58, 2.66, 2.67]}, "guest_off_its_site_Å": 0.86, "largest_move_of_a_host_atom_Å": 0.99, "the_cell's_moment_μB": 0, "highest_filled_orbital": {"eV": 0.94, "percent_on_the_guest": 34}, "lowest_empty_orbital": {"eV": 2.85, "percent_on_the_guest": 40}}}}, "HSE06": {"moments_and_shares": "Hirshfeld's and Voronoi's, in our DFT code", "nearest_atoms_of_the_replaced_atom_Å": {"Se": [2.46, 2.46, 2.47, 2.47]}, "by_charge": {"+2": {"nearest_atoms_Å": {"Se": [2.49, 2.49, 2.5, 2.5]}, "guest_off_its_site_Å": 0.0, "largest_move_of_a_host_atom_Å": 0.13, "the_cell's_moment_μB": 1, "moment_on_the_guest_μB": 0.08, "highest_filled_orbital": {"eV": 0.22, "percent_on_the_guest": 13}, "lowest_empty_orbital": {"eV": 1.07, "percent_on_the_guest": 13}}, "+1": {"nearest_atoms_Å": {"Se": [2.56, 2.57, 2.57, 2.58]}, "guest_off_its_site_Å": 0.01, "largest_move_of_a_host_atom_Å": 0.11, "the_cell's_moment_μB": 0, "highest_filled_orbital": {"eV": 0.48, "percent_on_the_guest": 12}, "lowest_empty_orbital": {"eV": 2.91, "percent_on_the_guest": 39}}, "0": {"nearest_atoms_Å": {"Se": [2.54, 2.58, 2.62, 3.07]}, "guest_off_its_site_Å": 0.65, "largest_move_of_a_host_atom_Å": 0.29, "the_cell's_moment_μB": 1, "moment_on_the_guest_μB": 0.59, "highest_filled_orbital": {"eV": 1.0, "percent_on_the_guest": 44}, "lowest_empty_orbital": {"eV": 2.62, "percent_on_the_guest": 52}}, "-1": {"nearest_atoms_Å": {"Zn": [2.52], "Se": [2.56, 2.65, 2.67]}, "guest_off_its_site_Å": 0.84, "largest_move_of_a_host_atom_Å": 0.99, "the_cell's_moment_μB": 0, "highest_filled_orbital": {"eV": 1.02, "percent_on_the_guest": 33}, "lowest_empty_orbital": {"eV": 3.49, "percent_on_the_guest": 35}}}}, "DD-RSH-CAM": {"moments_and_shares": "Hirshfeld's and Voronoi's, in our DFT code", "nearest_atoms_of_the_replaced_atom_Å": {"Se": [2.47, 2.47, 2.47, 2.47]}, "by_charge": {"+3": {"nearest_atoms_Å": {"Se": [2.35, 2.35, 2.36, 2.36]}, "guest_off_its_site_Å": 0.03, "largest_move_of_a_host_atom_Å": 0.2, "the_cell's_moment_μB": 0, "highest_filled_orbital": {"eV": -0.58, "percent_on_the_guest": 0}, "lowest_empty_orbital": {"eV": 1.79, "percent_on_the_guest": 16}}, "+2": {"nearest_atoms_Å": {"Se": [2.48, 2.48, 2.48, 2.49]}, "guest_off_its_site_Å": 0.0, "largest_move_of_a_host_atom_Å": 0.13, "the_cell's_moment_μB": 1, "moment_on_the_guest_μB": 0.08, "highest_filled_orbital": {"eV": 0.38, "percent_on_the_guest": 14}, "lowest_empty_orbital": {"eV": 1.71, "percent_on_the_guest": 14}}, "+1": {"nearest_atoms_Å": {"Se": [2.58, 2.58, 2.58, 2.58]}, "guest_off_its_site_Å": 0.01, "largest_move_of_a_host_atom_Å": 0.12, "the_cell's_moment_μB": 0, "highest_filled_orbital": {"eV": 0.6, "percent_on_the_guest": 12}, "lowest_empty_orbital": {"eV": 3.5, "percent_on_the_guest": 39}}, "0": {"nearest_atoms_Å": {"Se": [2.52, 2.56, 2.6, 3.05]}, "guest_off_its_site_Å": 0.66, "largest_move_of_a_host_atom_Å": 0.27, "the_cell's_moment_μB": 1, "moment_on_the_guest_μB": 0.59, "highest_filled_orbital": {"eV": 1.13, "percent_on_the_guest": 44}, "lowest_empty_orbital": {"eV": 3.23, "percent_on_the_guest": 51}}, "-1": {"nearest_atoms_Å": {"Se": [2.55, 2.63, 2.67], "Zn": [2.55]}, "guest_off_its_site_Å": 0.84, "largest_move_of_a_host_atom_Å": 0.94, "the_cell's_moment_μB": 0, "highest_filled_orbital": {"eV": 1.24, "percent_on_the_guest": 35}, "lowest_empty_orbital": {"eV": 4.16, "percent_on_the_guest": 35}}, "-2": {"nearest_atoms_Å": {"Zn": [2.46], "Se": [2.58, 2.74], "Mg": [2.95]}, "guest_off_its_site_Å": 1.29, "largest_move_of_a_host_atom_Å": 1.05, "the_cell's_moment_μB": 1, "moment_on_the_guest_μB": 0.62, "highest_filled_orbital": {"eV": 1.42, "percent_on_the_guest": 48}, "lowest_empty_orbital": {"eV": 3.58, "percent_on_the_guest": 50}}}}}, "structure": {"host": {"relaxed_in": "r²SCAN", "relaxed_by": "our DFT code", "cell": {"a": 5.738}, "sites": [["Mg", "1a", 0, 0, 0], ["Zn", "3c", 0, 0.5, 0.5], ["Se", "4e", 0.2562, 0.2562, 0.2562]], "starting_structure": "an ordered model of a disordered alloy, made by putting other elements into a structure from the Materials Project or the Crystallography Open Database and relaxing it with the learned potential PET-OMat"}, "defect_in_r²SCAN": {"supercell_vectors_Å": [[-5.738, -5.738, 5.738], [-5.738, 5.738, 5.738], [-5.738, 0.0, -11.475]], "the_16_nearest_atoms_from_the_guest_by_charge_Å": {"+2": [["Se", -1.52, 1.42, -1.43], ["Se", -1.52, -1.42, 1.42], ["Se", 1.52, 1.43, 1.43], ["Se", 1.53, -1.43, -1.43], ["Mg", 0.07, -2.88, 2.9], ["Mg", -0.06, -2.89, -2.91], ["Mg", 0.04, 2.9, -2.91], ["Mg", -0.03, 2.91, 2.91], ["Zn", -2.92, 0.09, 2.92], ["Zn", 2.93, -2.92, 0.09], ["Zn", -2.92, -2.93, -0.11], ["Zn", 2.93, 0.08, -2.93], ["Zn", -2.93, 2.93, 0.07], ["Zn", 2.93, -0.08, 2.94], ["Zn", 2.94, 2.93, -0.07], ["Zn", -2.93, -0.09, -2.94]], "+1": [["Se", -1.58, -1.48, 1.46], ["Se", 1.56, -1.48, -1.48], ["Se", -1.56, 1.47, -1.48], ["Se", 1.57, 1.49, 1.47], ["Mg", 0.03, -2.88, 2.89], ["Mg", -0.04, -2.88, -2.91], ["Mg", -0.01, 2.91, 2.89], ["Mg", 0.02, 2.9, -2.91], ["Zn", -2.92, 0.04, 2.9], ["Zn", -2.92, 2.92, 0.03], ["Zn", 2.92, 0.04, -2.92], ["Zn", 2.93, -0.03, 2.92], ["Zn", 2.93, -2.92, 0.04], ["Zn", -2.93, -2.92, -0.07], ["Zn", 2.93, 2.92, -0.05], ["Zn", -2.93, -0.03, -2.94]], "0": [["Se", 1.28, -1.17, -1.9], ["Se", 1.32, 1.94, 1.13], ["Se", -2.07, -1.19, 1.12], ["Se", -1.82, 1.73, -1.72], ["Mg", -0.33, -2.46, 2.46], ["Zn", 2.6, 0.38, 2.53], ["Zn", 2.6, -2.58, -0.38], ["Mg", -0.42, -2.5, -3.27], ["Mg", -0.37, 3.29, 2.49], ["Zn", -3.32, 0.4, 2.51], ["Se", 3.93, -1.03, 1.02], ["Zn", 2.58, 0.42, -3.3], ["Se", 1.15, -1.02, 3.94], ["Se", 1.12, -3.96, 1.01], ["Zn", 2.6, 3.32, -0.45], ["Zn", -3.36, -2.57, -0.43]], "-1": [["Zn", 1.77, -0.22, 1.75], ["Se", 1.12, -1.19, -2.0], ["Se", -2.17, -1.21, 0.95], ["Se", 1.24, 2.12, 1.04], ["Se", -2.09, 1.79, -1.94], ["Mg", -0.5, -2.52, 2.31], ["Zn", 2.51, -2.66, -0.61], ["Se", 3.81, -1.13, 0.79], ["Mg", -0.53, 3.34, 2.31], ["Se", 0.95, -1.12, 3.85], ["Zn", -3.47, 0.38, 2.27], ["Se", 0.98, -3.98, 0.82], ["Zn", 2.35, 0.42, -3.44], ["Zn", 2.42, 3.39, -0.64], ["Mg", -0.58, -2.48, -3.39], ["Zn", -3.54, -2.54, -0.58]]}}}, "notes": {"on all the methods": ["Charges from +3 to −3 were calculated, in a supercell of 48 atoms whose images lie 9.9 Å apart. There, at one mean-value k-point, away from Γ, VASP relaxed 73 defect structures with PBEsol, and then, with r²SCAN, the best at each charge that the defect held. A relaxation stops, often at its first step in the second functional, once it is predicted to gain under 4 meV more in the first or 8 meV in the second (16 after its first step), and that gain is counted. One that runs out of steps may have up to 50 meV left. The size correction (after Kumagai and Oba) uses a static permittivity of 8.8. Of the structures in PBEsol, 40 began from random distortions, at charges of +3, +2, +1, 0, −1 and −2. Where PBEsol left other forms near the best there, the lowest few were relaxed in r²SCAN too. Last, eleven in PBEsol began from the best structure of a nearby charge. That stage found no clearly lower state that is counted.", "Only the nearest neighbours are listed, so longer bonds may be left out.", "Every value leaves out spin–orbit coupling, which in r²SCAN narrows the host's gap by 0.12 eV (6%).", "The host was relaxed with its symmetry kept. On a coarser k-mesh that both codes took, VASP's gap with the supercell's PAW files differs from our DFT code's in HSE06 by −0.017 eV (−0.7%), and in DD-RSH-CAM by −0.040 eV (−1.2%).", "DD-RSH-CAM's share of exact exchange comes from the electronic permittivity in r²SCAN, and wasn't made self-consistent. Fitted to the screening in the random-phase approximation on r²SCAN's bands, its inverse range is 1.21 Å⁻¹.", "The search can still miss a lower structure. In 91 settled defects of a random sample, twelve further random starting structures at each charge that they held lowered the least energy at some Fermi level by over 0.1 eV in 11, in r²SCAN's first supercell. The median of those falls was 0.4 eV (17% of the gap), and the largest 1.9 eV. Counting unstable charges too, 27 of 424 states fell by over 0.1 eV. This record's values include no such further random structures.", "To scale any error here, 0.1 eV is 3.8% of this crystal's gap in HSE06. The tests and other runs of ours that the methods' notes cite mostly used earlier builds of the programs."], "on r²SCAN": ["Aligned by the mean electrostatic potential, HSE06's valence-band top lies 0.35 eV below r²SCAN's, and its conduction-band bottom 0.17 eV above r²SCAN's, whose gap is 2.12 eV with the supercell's settings. Unless it is said below, a deep level stays put while those edges move, so its depth changes by that edge's shift.", "With r²SCAN, VASP also relaxed the states that are stable or nearly so in a larger supercell, of 96 atoms whose images lie 14.1 Å apart, and corrected them likewise. That changed their energies by −0.05 eV at +3, −0.04 eV at +2, −0.05 eV at +1, −0.06 eV at 0, +0.05 eV at −1 and +0.08 eV at −2. The results include those changes, while the structures and the relaxation that follows a capture are the first cell's. Any other charge takes the change of the nearest one that was repeated. Counting from the valence-band top, the first cell alone gave (+2/+1) at 0.18 eV; (+1/0) at 1.77 eV; (0/−1) at 2.16 eV. A still larger cell might move (0/−1) by up to as much again, either way.", "At a charge of +2, with one unpaired electron and 84% of the atoms' spin on four Se and one As, it has 4 Se at 2.53 Å, where Zn had 4 Se at 2.46 Å. At a charge of +1, it has 4 Se at 2.61 Å, where Zn had 4 Se at 2.46 Å. At a charge of 0, with one unpaired electron and 64% of the atoms' spin on one As, it has 4 Se at 2.57 to 3.04 Å, where Zn had 4 Se at 2.46 Å, and lies 0.6 Å off the site. At a charge of −1, it has 1 Zn at 2.50 Å and 3 Se at 2.58 to 2.67 Å, where Zn had 4 Se at 2.46 Å (of which 1 Se is now 3.37 Å away), and lies 0.9 Å off the site, and one Zn atom has moved 1.0 Å towards the defect's site.", "These energies put the crystal 14 meV per atom above its competing phases of other formulas, which is within the functional's error, so it is taken as level with them, which narrows the chemical potentials' range or fixes them.", "At a charge of 0 the defect can capture a hole from the valence-band top, which frees 1.75 eV. The atoms then move, by 6.5 amu^½ Å in mass-weighted distance, and give 0.88 eV to phonons, so the emission peaks at 0.87 eV. Of that relaxation, 0.08 eV is the correction for the cell's size, mostly for the ions' polarisation beyond it. The motion and its forces are only those within the cell. By the forces that set off that motion, the phonons' mean energy is 15 meV, and so the Huang–Rhys factor is 58. That makes the band 0.27 eV wide at half its height in the cold, and 0.51 eV at 300 K. The two states' parabolas cross 0.21 eV up, which is the classical barrier to capture without light. Any error in HSE06's gap passes into these energies. Stiff modes rule the phonons' mean energy, so the Huang–Rhys factor is a lower bound. In our tests of an earlier version of this method in GaN, emission peaks were 0.15 to 0.9 eV too low, or 4 to 26% of its gap.", "That near the valence-band top, and at so high a charge, (+2/+1) may not lie in the gap at all, given the error of the correction for the cell's size.", "With the Fermi level less than 0.05 eV above the valence-band top its energy is below zero, so it would form until it had pushed the Fermi level back.", "At a charge of +3, where it isn't stable, the last carriers may be the band's own, which only so small a cell holds near the defect. The size correction reaches 2.0 eV in the first supercell, so the energy at a charge of +3 is less sure. The level (+2/+1) lies inside r²SCAN's own valence band, and would leave the gap if it moved with that edge to HSE06's. HSE06 often makes so wide a gap too narrow, by a few tenths of an eV or, in the widest, by over 2 eV, so levels may lie further from one edge or both than is given, and one just inside the true gap may be missed. The edges' error also passes into the formation energies of charged states, and of those with a shallow or localised carrier.", "The chemical potentials rest on energies at 0 K in r²SCAN, by our DFT code, of the elements, the host and any competing phases, each relaxed within its symmetry and searched for lower magnetic states in small cells. Those phases were picked from lists of known and predicted crystals by earlier calculations and learned potentials' estimates, so one may have been missed. Unmeasured cells that seem to be only the host with a little of the guest weren't counted.", "The formation energy depends only on the difference between the two chemical potentials, and other pairs may give the same.", "The potentials depend on a compound that is made of molecules, and is counted as a solid at 0 K. If it's a gas in a real growth, the defect's cost could differ by an eV or more."], "on HSE06": ["Our DFT code then relaxed the perfect cell and seven of the defect's structures in HSE06, on the same lattice. The perfect cell's atoms hardly moved. The valence-band top and the gap of 2.64 eV are HSE06's by our DFT code for the crystal's own cell, whose atoms were relaxed likewise, but on a k-mesh and with its symmetry kept. That hardly changed the gap.", "At each structure's end our DFT code searched for a lower electronic state, with the net spin free. The atoms were held in that search, so it can miss a state that is lower only once they have moved. For the states that count it found none more than 0.03 eV lower.", "With r²SCAN, VASP also relaxed the states that are stable or nearly so in a larger supercell, of 96 atoms whose images lie 14.1 Å apart, and corrected them likewise. That changed their energies by −0.05 eV at +3, −0.04 eV at +2, −0.05 eV at +1, −0.06 eV at 0, +0.05 eV at −1 and +0.08 eV at −2. HSE06 wasn't run in that cell, and its energies at those charges are given the same changes. A still larger cell might move a level by up to as much again, either way. Any other charge takes the change of the nearest one that was repeated.", "As the Fermi level rises through the gap, the defect's charge goes from +2 to +1, then 0, then −1. (+2/+1) lies 0.25 eV above the valence-band top and 2.39 eV below the conduction-band bottom. (+1/0) lies 1.78 eV above the valence-band top and 0.86 eV below the conduction-band bottom. (0/−1) lies 2.30 eV above the valence-band top and 0.33 eV below the conduction-band bottom.", "Counting from the valence-band top, the study from r²SCAN's energies, in the same gap, has (+2/+1) at 0.18 eV; (+1/0) at 1.75 eV; (0/−1) at 2.28 eV.", "At a charge of +2, with one unpaired electron and 79% of the atoms' spin on four Se and one As, it has 4 Se at 2.50 Å, where Zn had 4 Se at 2.46 Å. At a charge of +1, it has 4 Se at 2.57 Å, where Zn had 4 Se at 2.46 Å. At a charge of 0, with one unpaired electron and 59% of the atoms' spin on one As, it has 4 Se at 2.54 to 3.07 Å, where Zn had 4 Se at 2.46 Å, and lies 0.6 Å off the site. At a charge of −1, it has 1 Zn at 2.52 Å and 3 Se at 2.56 to 2.67 Å, where Zn had 4 Se at 2.46 Å (of which 1 Se is now 3.33 Å away), and lies 0.8 Å off the site, and one Zn atom has moved 1.0 Å towards the defect's site.", "The defect's own relaxation in HSE06 gained 0.02 eV at +3, 0.02 eV at +2, 0.01 eV at +1, 0.01 eV at 0, 0.01 eV at −1, 0.02 eV at −2 and 0.02 eV at −3.", "At a charge of 0 the defect can capture a hole from the valence-band top, which frees 1.78 eV. The atoms then move, by 6.6 amu^½ Å in mass-weighted distance, and give 0.99 eV to phonons, so the emission peaks at 0.80 eV. Of that relaxation, 0.09 eV is the correction for the cell's size, mostly for the ions' polarisation beyond it. The motion and its forces are only those within the cell. By the forces that set off that motion, the phonons' mean energy is 16 meV, and so the Huang–Rhys factor is 62. That makes the band 0.29 eV wide at half its height in the cold, and 0.54 eV at 300 K. The two states' parabolas cross 0.16 eV up, which is the classical barrier to capture without light. Any error in HSE06's gap passes into these energies. Stiff modes rule the phonons' mean energy, so the Huang–Rhys factor is a lower bound. This hybrid's light, as it's calculated here, wasn't checked against measurement.", "That near the valence-band top, and at so high a charge, (+2/+1) may not lie in the gap at all, given the error of the correction for the cell's size.", "HSE06 often makes so wide a gap too narrow, by a few tenths of an eV or, in the widest, by over 2 eV, so levels may lie further from one edge or both than is given, and one just inside the true gap may be missed."], "on DD-RSH-CAM": ["Our DFT code then relaxed the perfect cell and seven of the defect's structures in DD-RSH-CAM, on the same lattice. The perfect cell's atoms moved by up to 0.02 Å, which gained 0.03 eV, and the defect's structures were given the same moves beforehand. The valence-band top and the gap of 3.37 eV are DD-RSH-CAM's by our DFT code for the crystal's own cell, whose atoms were relaxed likewise, but on a k-mesh and with its symmetry kept. That widened the gap by 0.01 eV. DD-RSH-CAM's share of exact exchange falls from 100% at short range to 17% at long range, which is the inverse of the crystal's electronic permittivity, and is half way between at 0.4 Å.", "At each structure's end our DFT code searched for a lower electronic state, with the net spin free. The atoms were held in that search, so it can miss a state that is lower only once they have moved. For the states that count it found none more than 0.03 eV lower.", "With r²SCAN, VASP also relaxed the states that are stable or nearly so in a larger supercell, of 96 atoms whose images lie 14.1 Å apart, and corrected them likewise. That changed their energies by −0.05 eV at +3, −0.04 eV at +2, −0.05 eV at +1, −0.06 eV at 0, +0.05 eV at −1 and +0.08 eV at −2. DD-RSH-CAM wasn't run in that cell, and its energies at those charges are given the same changes. A still larger cell might move a level by up to as much again, either way. Any other charge takes the change of the nearest one that was repeated.", "As the Fermi level rises through the gap, the defect's charge goes from +3 to +2, then +1, then 0, then −1, then −2. (+3/+2) lies 0.27 eV above the valence-band top and 3.10 eV below the conduction-band bottom. (+2/+1) lies 0.65 eV above the valence-band top and 2.72 eV below the conduction-band bottom. (+1/0) lies 2.14 eV above the valence-band top and 1.23 eV below the conduction-band bottom. (0/−1) lies 2.75 eV above the valence-band top and 0.63 eV below the conduction-band bottom. (−1/−2) lies 3.34 eV above the valence-band top and 0.03 eV below the conduction-band bottom.", "Counting from the valence-band top, the study from r²SCAN's energies, in HSE06's gap of 2.6 eV, has (+2/+1) at 0.18 eV; (+1/0) at 1.75 eV; (0/−1) at 2.28 eV. That puts (+2/+1) 2.46 eV, (+1/0) 0.89 eV and (0/−1) 0.36 eV below HSE06's conduction-band bottom.", "At a charge of +3, it has 4 Se at 2.36 Å, where Zn had 4 Se at 2.47 Å. At a charge of +2, with one unpaired electron and 81% of the atoms' spin on four Se and one As, it has 4 Se at 2.48 Å, where Zn had 4 Se at 2.47 Å. At a charge of +1, it has 4 Se at 2.58 Å, where Zn had 4 Se at 2.47 Å. At a charge of 0, with one unpaired electron and 59% of the atoms' spin on one As, it has 4 Se at 2.52 to 3.05 Å, where Zn had 4 Se at 2.47 Å, and lies 0.7 Å off the site. At a charge of −1, it has 1 Zn at 2.55 Å and 3 Se at 2.55 to 2.67 Å, where Zn had 4 Se at 2.47 Å (of which 1 Se is now 3.32 Å away), and lies 0.8 Å off the site, and one Zn atom has moved 0.9 Å towards the defect's site.", "At a charge of −3 it can rearrange, but the best such structure that was found misses being stable by 0.27 eV where it comes nearest: it has 1 Zn at 2.41 Å, 1 Se at 2.48 Å and 1 Mg at 2.57 Å, where Zn had 4 Se at 2.47 Å (of which 3 Se are now 3.04 to 3.59 Å away), and lies 1.7 Å off the site, and one Se atom has moved 1.5 Å away from the defect's site.", "The defect's own relaxation in DD-RSH-CAM gained 0.04 eV at +3, 0.05 eV at +2, 0.02 eV at +1, 0.01 eV at 0, 0.04 eV at −1, 0.04 eV at −2 and 0.03 eV at −3.", "At a charge of 0 the defect can capture a hole from the valence-band top, which frees 2.14 eV. The atoms then move, by 6.7 amu^½ Å in mass-weighted distance, and give 1.02 eV to phonons, so the emission peaks at 1.13 eV. Of that relaxation, 0.09 eV is the correction for the cell's size, mostly for the ions' polarisation beyond it. The motion and its forces are only those within the cell. By the forces that set off that motion, the phonons' mean energy is 16 meV, and so the Huang–Rhys factor is 63. That makes the band 0.30 eV wide at half its height in the cold, and 0.55 eV at 300 K. The two states' parabolas cross 0.31 eV up, which is the classical barrier to capture without light. Any error in DD-RSH-CAM's gap passes into these energies. Stiff modes rule the phonons' mean energy, so the Huang–Rhys factor is a lower bound. This hybrid's light, as it's calculated here, wasn't checked against measurement.", "That near the valence-band top, and at so high a charge, (+3/+2) may not lie in the gap at all, given the error of the correction for the cell's size. That near the conduction-band bottom, and at so high a charge, (−1/−2) may not lie in the gap at all, given the error of the correction for the cell's size."]}, "run_times": ["HSE06 single point, with a search for lower states, in our DFT code, 2 runs (48 atoms): 113 to 155 s each on 8 vCPUs (AMD EPYC, Intel Xeon).", "HSE06 relaxation, with a search for lower states, in our DFT code, 8 runs (48 atoms): 54 to 1,786 s each on 8 vCPUs (AMD EPYC, Intel Xeon).", "HSE06 band edges of the host in our DFT code (8 atoms): 8 s on 16 vCPUs (AMD EPYC).", "HSE06 relaxation of the host's own cell in our DFT code (8 atoms): 14 s on 8 vCPUs (AMD EPYC).", "HSE06 band edges of the host in our DFT code (8 atoms): 13 s on 8 vCPUs (AMD EPYC).", "DD-RSH-CAM single point, with a search for lower states, in our DFT code, 2 runs (48 atoms): 151 to 243 s each on 8 vCPUs (AMD EPYC, Intel Xeon).", "DD-RSH-CAM relaxation, with a search for lower states, in our DFT code, 8 runs (48 atoms): 108 to 1,894 s each on 8 vCPUs (AMD EPYC, Intel Xeon).", "DD-RSH-CAM band edges of the host in our DFT code (8 atoms): 13 s on 16 vCPUs (AMD EPYC).", "DD-RSH-CAM relaxation of the host's own cell in our DFT code (8 atoms): 32 s on 8 vCPUs (Intel Xeon).", "DD-RSH-CAM band edges of the host in our DFT code (8 atoms): 18 s on 8 vCPUs (Intel Xeon).", "HSE06 single point of a reference in our DFT code, 2 runs (2 atoms): 15 to 28 s each on 8 vCPUs (AMD EPYC).", "r²SCAN single point, with a search for lower states, in our DFT code, 5 runs (48 atoms): 40 to 106 s each on 8 vCPUs (AMD EPYC, Intel Xeon).", "r²SCAN single point of a reference in our DFT code, 2 runs (2 atoms): 4 to 5 s each on 8 vCPUs (AMD EPYC).", "G₀W₀ of the host in our DFT code (8 atoms): 21 s on 16 vCPUs (Intel Xeon).", "G₀W₀ of a doped supercell in our DFT code, 2 runs (48 atoms): 253 to 272 s each on 16 vCPUs (Intel Xeon)."]}